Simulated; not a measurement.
{"step": "Cu(P(CH3)3)(Cp)* → Cu(Cp)* + P(CH3)3*", "covered_by": "CH3CH(CH2)CH3*, 5 in the cell, or 2.7 a nm²", "abbreviations": {"CH3CH(CH2)CH3": "isobutyl, C4H9", "Cp": "cyclopentadienyl, C5H5"}, "face": "θ-CuAl₂(001)", "about": "Part of a network of reactions for the thermal atomic layer deposition of CuAl2 on itself. The slab was cut from the crystal at rev-vdW-DF2's lattice (a = 6.044, c = 4.870 Å), and is 7.1 Å thick, with its lowest 55% of atoms held and Al outermost. In rev-vdW-DF2 it had the lowest surface energy of 29 endings of 9 low-index faces that aren't polar, each in its smallest cell, at chemical potentials midway between those of the film's equilibria with its two neighbouring solids. In rev-vdW-DF2's tests of this slab with Cl, CO and an adatom, a finer k-mesh than the energies' moved an energy of adsorption by up to 0.07 eV (5.8%), a wider cell (where the site was the same) by 0.02 eV (1.8%), and more held layers by 0.10 eV (8.0%), where the percentages are of those energies' mean size. The film is taken to be this form of the crystal, though it may grow in another, or be amorphous.", "method": "Plane-wave PAW DFT in our DFT code. rev-vdW-DF2 made the structures and vibrations, from starts that learned potentials proposed, and r²SCAN+rVV10, optB88-vdW and RPBE are single points on those structures. optB88-vdW is close kin to rev-vdW-DF2, so their agreement shows little. RPBE has no dispersion, so it binds large fragments too weakly, to the slab and to each other. A star marks what is adsorbed. Energies are electronic, with no zero-point energy unless they say so. PET-MAD ran with D3 dispersion. The slab is Al80Cu30, with its lowest 60 atoms held, in a cell of 1.83 nm² by 25 Å, with a dipole correction. Its k-mesh is 2×2 shifted for structures and 3×3 for energies, which are extrapolated from a Gaussian smearing of 0.2 eV. Each energy had a search for lower electronic states. rev-vdW-DF2's also tested for a magnet, and the other methods have spin only where it found one. In a bond or a structure the slab's atoms are marked (s) and the layer's (l), and z is from the slab's highest atom under the layer alone. Atoms count as bonded within 1.22 times the sum of their covalent radii plus 0.1 Å, and hollows of different stacking aren't told apart. Wavenumbers are with the slab held still, so by the reduced mass the stretch of a bond to one of its atoms is too low, by up to about half where that atom is much the lighter. The layer is held still too, so the stretch of a heavy atom's bond to one of its light atoms can be several times too low. The layer's copies are spectators, and whatever the equation names is added to them. Every structure has that same count, which stay whole on the slab but are arranged anew, and its energy is taken against the layer alone, as its own search arranged it, which needn't be the lowest way. What is added can squeeze the spectators into the rest of a small cell, which can cost more than on a wide face at this coverage. Only a metal atom that is added, bare or in a complex, may bond to spectators, and not if one of its ligands is their like. Any other bond to one counts as another species, and so as another step. Whether such a layer would form, or last at a process's temperature, isn't tested here. Each reactant and product is at its lowest found, in a cell of its own with the whole layer. But Cu(P(CH3)3)(Cp)* was sought by landing the free molecule, so a lower form may lie behind a barrier. A path may pass through such a form, and the values still count from the given one.", "the_layer_alone_in_rev-vdW-DF2": {"copies_by_their_bonds": {"C to 1 Al": 5}}, "search": "The learned potential PET-MAD began 18 scans and 40 guesses with the bonds half made, tried tops in 64 further arrangements of the spectators, and refined the lowest. Another search began from a low pose of Cu(P(CH3)3)(Cp)* that DFT had relaxed, and DFT also tried pulling that apart. DFT tried only the lowest few paths, and a lower one may exist. Moves between sites, of the spectators too, are taken to be faster than the step.", "known_errors": ["Against 15 barriers of small molecules on Ru, Rh, Ir and NiAl, derived from measurements (three are those of functionals that match molecular beams, one of them RPBE), the mean absolute error was 0.41 eV (46% of the mean size) in rev-vdW-DF2, 0.50 (55%) in r²SCAN+rVV10, 0.35 (39%) in optB88-vdW and 0.16 (18%) in RPBE. On average rev-vdW-DF2 put the 7 from the gas 0.56 eV (77%) too low, the 5 splittings on the surface 0.29 eV (31%) too low and the 3 recombinations 0.28 eV (22%) too high. In rev-vdW-DF2, 29 differences between them of over 0.2 eV (0.87 on average) were 58% off, and 86% had the right sign. So rev-vdW-DF2 missed our pass mark (0.2 eV and 25%, with differences under 50% off and 85% right in sign). RPBE met it. Trends between faces are barely tested. No measured case had a halogen, a precursor or a large ligand, or was on Mo or a silicide.", "In all 26 whole reactions that were checked against tabulated enthalpies (of metal halides, carbonyls and RuO₄), all four methods put the way from the gaseous precursor to the film too far uphill, by a mean 1.6 to 1.9 eV a molecule (47% to 57% of the mean size). Their spread doesn't show this error, and how it's shared among the steps is unknown.", "That check is of clean faces. Among spectators only two values were checked, water's binding among O on Ru and CO's barrier to burning among O on Rh (with 0.44 of a layer, against the measured 0.5), and the mean absolute error was 0.18 eV (20% of the mean size) in rev-vdW-DF2, 0.33 (37%) in r²SCAN+rVV10, 0.18 (21%) in optB88-vdW and 0.27 (30%) in RPBE. These are too few for a pass.", "A lower arrangement may exist. A fragment that is no step's reactant has seldom had such a start.", "Of 161 random states and tops on covered faces, a search twice as long from another seed found one lower by over 0.1 eV for 29 (18%), by 1.12 eV at most, and only a higher one for 25. It found one for 1 of the 2 that had none.", "In 14 random cases with no spin in the narrower cells, VASP's r²SCAN+rVV10 gave the saddles' heights over their two ends within 0.008 eV of this program's on average (1.0% of their mean size), and 0.04 eV at worst."], "outcome": "The top is a saddle that was converged on DFT's forces, with a negative curvature along its mode. DFT relaxations from its two sides gave the structures before and after it. Those could stop at 0.05 eV/Å, so either may be a shelf and no true minimum.", "top_above_the_reactants_eV": {"covered": {"rev-vdW-DF2": 0.35, "r²SCAN+rVV10": 0.44, "optB88-vdW": 0.37, "RPBE": 0.46, "range": "0.11 eV, 27% of their mean size (0.09 eV without RPBE)"}, "clean": {"rev-vdW-DF2": 0.35, "r²SCAN+rVV10": 0.39, "optB88-vdW": 0.36, "RPBE": 0.41}}, "top_above_the_free_molecule_eV": {"covered": {"rev-vdW-DF2": -1.49, "r²SCAN+rVV10": -1.77, "optB88-vdW": -1.72, "RPBE": 1.45, "range": "3.22 eV, 200% of their mean size (0.28 eV without RPBE)", "signs": "differ, but only by RPBE's"}, "clean": {"rev-vdW-DF2": -1.41, "r²SCAN+rVV10": -1.39, "optB88-vdW": -1.58, "RPBE": -0.05}}, "rise_of_the_top_from_the_clean_face_eV": {"rev-vdW-DF2": -0.07, "r²SCAN+rVV10": -0.38, "optB88-vdW": -0.14, "RPBE": 1.51, "range": "1.89 eV, 360% of their mean size (0.31 eV without RPBE)", "signs": "differ, but only by RPBE's"}, "entrance": "PET-MAD pressed the molecule through the layer onto the slab and lifted it off in several ways, and DFT relaxed only the highest point of the lowest one or two, with the height of its centre held and springs that keep its bonds from stretching far, which can raise it. A point whose layer then moved by over 0.8 Å is passed over, so the easiest way in may be lower. It lay 6.7 Å from the slab, and at -0.19 eV against the free molecule in rev-vdW-DF2. So no clear barrier over the gas was seen, but the potential may hide one further in. The layer moved by up to 0.6 Å in that relaxation, so a point further in may lie higher.", "rates": {"about": "By transition-state theory, at kT/h over the highest in free energy of the top and the two sides, with no tunnelling, diffusion or count of equivalent paths. Where two fragments meet, a constant is per site, and is to be multiplied by both coverages. The adsorbate's atoms vibrate harmonically on a rigid slab, with imaginary modes and those under 50 cm⁻¹ raised to that, which understates the entropy of what is loosely bound. They leave out the layer's own vibrations and the entropy of its arrangements. The products apart have no energy here, so no rise to them is counted.", "°C": [200, 300, 400], "forward": {"rev-vdW-DF2_zero_point_change_to_the_top_eV": -0.02, "rev-vdW-DF2_prefactor_over_the_top_at_300_°C_per_s": "4.1e+12", "log10_rate_constant_per_s": {"rev-vdW-DF2": [9.1, 9.7, 10.2], "r²SCAN+rVV10": [8.1, 8.9, 9.5], "optB88-vdW": [8.8, 9.5, 10.0], "RPBE": [8.0, 8.8, 9.4], "range": [1.1, 0.9, 0.8], "range_without_RPBE": [1.0, 0.8, 0.7]}}, "from_the_gas": {"about": "Of an ideal gas that is trapped at every collision, and then either leaves or takes this step, on 15 sites a nm². It assumes a free way to where the path begins, which may be a ready hole in the layer, so the real chance may be orders of magnitude lower.", "collisions_per_site_and_s_at_10_Pa": [5600.0, 5100.0, 4700.0], "log10_chance_per_collision_if_the_way_in_is_free": {"rev-vdW-DF2": [0.0, 0.0, 0.0], "r²SCAN+rVV10": [0.0, 0.0, 0.0], "optB88-vdW": [0.0, 0.0, 0.0], "RPBE": [-23.0, -20.3, -18.3], "range": [23.0, 20.3, 18.3], "range_without_RPBE": [0.0, 0.0, 0.0]}}}, "in_rev-vdW-DF2": {"apart": {"Cu(P(CH3)3)(Cp)*": "Cu to 2 Al and 1 Cu; C to 1 Al (×3)"}, "along_the_path": {"before": {"eV_against_the_top_on_the_structures_mesh": -0.32, "parting_Cu1–P6_Å": 2.3, "bonded": "Cu to 3 Al and 1 Cu; C to 1 Al (×3)"}, "top": {"eV_against_the_top_on_the_structures_mesh": 0.0, "parting_Cu1–P6_Å": 2.84, "bonded": "Cu to 4 Al and 1 Cu; P to 1 Al; C to 1 Al (×3)"}, "after": {"eV_against_the_top_on_the_structures_mesh": -0.09, "parting_Cu1–P6_Å": 3.37, "bonded": "Cu to 4 Al and 1 Cu; P to 1 Al; C to 1 Al (×3)"}}, "at_the_top": {"bonds_to_the_slab_Å": {"Cu1–Cu(s)": [2.4], "Cu1–Al(s)": [2.48, 2.51, 2.81, 2.85], "P6–Al(s)": [2.86], "C15–Al(s)": [2.02], "C17–Al(s)": [2.1], "C23–Al(s)": [2.06]}, "own_bonds_Å": {"C2–P6": 1.85, "P6–C7": 1.84, "P6–C11": 1.84, "C15–C17": 1.55, "Cu1–C19": 2.17, "C17–C19": 1.49, "Cu1–C21": 2.25, "C19–C21": 1.39, "C15–C23": 1.54, "C21–C23": 1.48}, "bader_charge_e": -2.21, "bader_charges_e": {"Cu1": -0.37, "C2": -0.5, "P6": 1.31, "C7": -0.51, "C11": -0.51, "C15": -0.6, "C17": -0.52, "C19": -0.14, "C21": -0.12, "C23": -0.56}, "work_function_eV": {"the_layer_alone": 4.11, "with_it": 3.65}, "wavenumbers_cm-1": "47i 60 76 88 96 104 133 137 149 161 182 201 207 220 248 252 280 292 329 335 367 539 565 632 688 692 697 701 758 771 801 816 823 858 883 909 916 924 926 950 972 995 1034 1053 1130 1201 1220 1257 1260 1281 1285 1381 1385 1395 1402 1417 1421 1432 2836 2927 2930 2942 2956 2976 3012 3016 3018 3024 3029 3037 3067 3153", "to_the_nearest_spectators_Å": ["H18–H(l) 2.17", "H24–H(l) 2.23", "H14–H(l) 2.35"], "structure_Å": "Cu1 0.00 0.00 0.89; C2 -2.35 -0.52 3.78; H3 -1.36 -0.67 4.22; H4 -3.04 -0.16 4.56; H5 -2.72 -1.49 3.39; P6 -2.28 0.72 2.41; C7 -1.39 2.11 3.23; H8 -0.33 1.84 3.39; H9 -1.41 2.99 2.57; H10 -1.86 2.36 4.19; C11 -4.01 1.34 2.51; H12 -4.22 1.71 3.53; H13 -4.72 0.53 2.27; H14 -4.17 2.15 1.79; C15 2.45 -2.64 1.34; H16 2.90 -3.16 2.22; C17 2.61 -1.11 1.54; H18 3.57 -0.82 1.99; C19 1.42 -0.73 2.36; H20 1.40 0.11 3.06; C21 0.45 -1.72 2.27; H22 -0.48 -1.78 2.83; C23 0.92 -2.83 1.40; H24 0.57 -3.83 1.72; Cu(s) 0.22 -0.21 -1.49; Al(s) 2.57 -0.18 -0.34; Al(s) 0.08 -2.48 -0.45; Al(s) 0.24 2.15 -0.38; Al(s) -2.17 -0.19 -0.30; Al(s) 3.32 -3.38 -0.32; H(l) 5.68 -1.31 2.06; H(l) 1.88 -5.55 2.29; H(l) -5.43 4.13 1.92"}}, "notes": ["In RPBE the reactant lies above the free molecule at this structure, so barriers and rates from that state mean little there."], "doubts": ["Some of these results are doubtful; see the notes after them."], "notes_on_the_results": {"doubts": ["Cu(P(CH3)3)(Cp)*, with the layer, moves an atom of the slab by about 0.8 Å, so it doesn't simply lie on the face as that was cut.", "Cu(P(CH3)3)(Cp)* is 0.23 eV higher in rev-vdW-DF2 in the lowest pose found with no bond past the usual limit.", "The top, with the layer, moves an atom of the slab by about 0.79 Å, so it doesn't simply lie on the face as that was cut."]}, "run_times": ["a search for a fragment's layers with the learned potential PET-MAD (266 atoms): 10,090 s on 16 vCPUs (AMD EPYC).", "anneals by molecular dynamics, and relaxations with a learned potential, and not DFT (175 atoms): 129 s on one shared H100.", "relaxations with a learned potential, and not DFT (175 atoms): 1 s on one shared H100.", "rev-vdW-DF2 relaxation of a slab in our DFT code, 5 runs (175 atoms): 218 to 645 s each on 16 vCPUs (AMD EPYC, Intel Xeon).", "rev-vdW-DF2 single point on a slab in our DFT code, with a search for lower electronic states, 4 runs (175 to 199 atoms): 139 to 433 s each on 16 vCPUs (AMD EPYC, Intel Xeon).", "a search for a fragment's poses with the learned potential PET-MAD (134 atoms): 1,659 s on 16 vCPUs (Intel Xeon).", "a search for a step's saddles with the learned potential PET-MAD, 3 runs (134 to 199 atoms): 1,546 to 4,094 s each on 16 vCPUs (AMD EPYC).", "a search for a fragment's poses among spectators with the learned potential PET-MAD (199 atoms): 4,757 s on 16 vCPUs (Intel Xeon).", "rev-vdW-DF2 search for a saddle and its ends in our DFT code, with the learned potential PET-MAD choosing the steps, 4 runs (199 atoms): 978 to 2,344 s each on 16 vCPUs (AMD EPYC, Intel Xeon).", "r²SCAN+rVV10 single point on a slab in our DFT code, with a search for lower electronic states, 2 runs (175 to 199 atoms): 445 to 539 s each on 16 vCPUs (Intel Xeon).", "optB88-vdW single point on a slab in our DFT code, with a search for lower electronic states, 2 runs (175 to 199 atoms): 151 to 298 s each on 16 vCPUs (Intel Xeon).", "RPBE single point on a slab in our DFT code, with a search for lower electronic states, 2 runs (175 to 199 atoms): 158 to 333 s each on 16 vCPUs (Intel Xeon).", "rev-vdW-DF2 force constants of an adsorbate by finite differences in our DFT code, 4 runs (199 atoms): 749 to 2,662 s each on 16 vCPUs (AMD EPYC, Intel Xeon)."]}